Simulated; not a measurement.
{"property": "migration barrier of a dopant or an impurity", "host": "YF3", "host_structure": "orthorhombic", "guest": "Al", "defect": "interstitial Al", "charge": 1, "unpaired_electrons": 0, "choice_of_charge": "A rough first look in r²SCAN tried the charges +3 and +1. This one was taken as the lowest of those over part of the gap. It needn't be the stable one at a given Fermi level.", "definition": "The highest point of the lowest path that was found on which the guest can travel without end in at least one direction, counted from the defect's lowest form (a form is a relaxed local minimum), at a fixed charge and spin. As for diffusion in equilibrium, the path needn't pass through that form, though a guest that starts there has to get out of it first. The guest may take a host atom's site while that atom stays beside it (within 3.3 Å for the lowest form, unless the path has a lower one, and about 4.6 Å on the way, or 0.3 Å more in the larger cell). It leaves out the energy to form the defect, and any trapping at others.", "method": "Plane-wave PAW DFT in our DFT code, on the host's r²SCAN lattice, with the supercell fixed and all atoms free. Forms were relaxed from many starts and joined by climbing-image elastic bands, in r²SCAN at 420 eV, in 64 sites with one mean-value k-point. The search then went on from its low forms and hops in 256 sites with the Γ point. In all it took 141 relaxations and 112 bands in r²SCAN. r²SCAN's barrier is from single points on the deciding structures, at 520 eV with one mean-value k-point. HSE06's adds to each of those the change from r²SCAN to HSE06 in the 64-site cell, where both relaxed the forms and the bands. HSE06 had no search of its own. The barrier has no spin polarisation. Single points at 420 eV, with the searches' k-points, then tested the lowest form and the highest saddle against r²SCAN's triplet and, if that lay under 2.5 eV above, against a start with opposite spins. Warnings about magnetism can come from those. A charged cell has a uniform background, and no correction, which would nearly cancel in a barrier. There is no zero-point, thermal, spin–orbit or added dispersion term.", "known_errors": "Against measured barriers of interstitials, r²SCAN missed 13 in covalent semiconductors, mostly silicon, by 0.11 eV on average (at worst 0.75 too low); 5 of H, Li and He in TiO₂, SnO₂ and In₂O₃ by 0.42 eV on average (at worst 1.15 too low); and 10 loosely measured ones, most in nitrides, by 0.43 eV on average (at worst 1.15 too low). HSE06 did about as well. None was of a halogen or in HfO₂, ZrO₂ or Al₂O₃, and a measured barrier can include trapping or be along a harder direction. The search can miss a lower form or path. A second one, with other random starts and twice the effort, moved 3 of 97 barriers by over 0.1 eV. VASP, on the same structures, came within 0.02 eV of 18 r²SCAN barriers of closed-shell defects in hosts with a gap, on average, and 0.11 at worst.", "migration_barrier_eV": {"r2SCAN": 0.82, "HSE06": 0.76}, "r2SCAN_barrier_is_for_travel": "along [0 1 0]", "directions": {"about": "These are r²SCAN's as relaxed, and those by extent count from form A. Directions and planes are in the conventional cell, and stand for their equivalents, which together may span more dimensions than one path does. All but the lowest had a lighter search, and so are upper bounds.", "r2SCAN_barriers_by_extent_of_travel_eV": {"along [0 1 0]": 0.82, "in all three dimensions": 1.03}}, "path": {"about": "Structures and energies here are r²SCAN's as relaxed, before the final single points, and energies count from form A. A letter stands for all of a form's copies by symmetry, and a hop may be taken either way. Up to five of the lowest forms are listed, with those on the path. Other atoms than those named may lie well off their sites.", "forms": {"A": {"r2SCAN_energy_eV": 0.0, "is": "Al between the sites. Nearest to the guest are 5 F at 1.86 to 2.00 Å."}, "B": {"r2SCAN_energy_eV": 0.01, "is": "Al between the sites. Nearest to the guest are 5 F at 1.90 to 2.03 Å."}, "C": {"r2SCAN_energy_eV": 0.03, "is": "Al between the sites. Nearest to the guest are 4 F at 1.89 to 1.93 Å."}, "D": {"r2SCAN_energy_eV": 0.17, "is": "Al between the sites. Nearest to the guest are 4 F at 1.83 to 1.94 Å."}, "E": {"r2SCAN_energy_eV": 0.37, "is": "Al between the sites, with a displaced F atom 1.8 Å from it. Nearest to the guest are 5 F at 1.77 to 2.01 Å."}, "F": {"r2SCAN_energy_eV": 0.67, "is": "Al between the sites. Nearest to the guest are 3 F at 1.74 to 1.82 Å."}}, "hops": [{"hop": 1, "between": ["A", "C"], "largest_moves": "F by 1.5 Å and Al by 0.8 Å", "r2SCAN_energies_along_it_eV": [0.0, 0.22, 0.63, 0.35, 0.03, 0.06, 0.03]}, {"hop": 2, "between": ["C", "F"], "largest_moves": "Al by 1.6 Å", "r2SCAN_energies_along_it_eV": [0.03, 0.06, 0.34, 0.82, 0.67], "is_the_highest": true}, {"hop": 3, "between": ["A", "C"], "largest_moves": "F by 1.2 Å and Al by 0.6 Å", "r2SCAN_energies_along_it_eV": [0.0, 0.04, 0.09, 0.06, 0.05, 0.03]}], "a_sequence_of_hops_that_repeats": [1, 2, 2, 3], "at_the_highest_saddle": "Nearest to the guest are 2 F at 1.73 to 1.79 Å."}, "r2SCAN_as_relaxed_by_sites_in_the_supercell_eV": {"64": 0.96, "256": 0.82, "64, for the larger cell's form and saddle": 0.96}, "structures": {"about": "The cells are the host's r²SCAN ones. The atoms are those within 4.5 Å of the guest, in Å from it, as r²SCAN relaxed them. The saddle needn't lie beside the lowest form.", "space_group": "Pnma (62)", "conventional_cell_ang": [[6.374, 0.0, 0.0], [0.0, 6.862, 0.0], [0.0, 0.0, 4.377]], "supercell_ang": [[12.748, 0.0, -8.754], [-12.748, 0.0, -8.754], [0.0, 13.723, 8.754]], "lowest_form": ["Al 0.00 0.00 0.00", "F 0.25 -1.80 -0.40", "F 0.75 -0.54 1.62", "F -0.30 1.61 0.93", "F -1.77 -0.54 0.70", "F 1.96 0.19 -0.33", "Y 0.82 1.62 -2.22", "Y -2.39 1.72 -0.29", "F 1.08 -0.58 -2.71", "F -1.24 0.63 -2.74", "Y 2.42 -2.00 0.46", "F -1.06 0.28 3.03", "Y -1.01 -1.95 2.40", "Y -0.88 -1.79 -2.58", "Y 0.78 1.70 2.85", "F -0.98 2.92 -1.53", "F 2.02 2.79 -0.46", "F 0.92 -3.08 1.80", "F -2.94 -1.73 -1.68", "F -2.13 -3.08 0.72", "F 2.92 1.56 1.94", "F -3.32 1.55 1.86", "F 3.31 -1.87 -1.63", "F -4.13 0.29 -0.41", "F 3.08 1.52 -2.45", "F 1.03 -3.12 -2.65", "Y 3.93 1.58 -0.15", "F 4.17 -0.58 0.66", "F 1.01 3.73 1.83", "F -1.13 2.93 2.95", "F -1.06 -3.92 -1.53", "F -2.16 3.74 0.64", "Y -4.02 -1.85 0.35", "F 2.09 0.25 3.96"], "highest_saddle": ["Al 0.00 0.00 0.00", "F 0.73 -0.49 -1.49", "F 1.40 0.85 0.72", "F 1.20 -1.71 0.77", "Y -1.59 -0.59 2.01", "F -2.53 0.84 0.10", "F -0.13 2.76 -0.28", "F -0.99 1.44 -2.22", "F -1.00 1.65 2.06", "Y 2.76 -0.64 -0.45", "F -2.38 -1.81 0.06", "F 2.31 1.58 -1.39", "F 0.16 -0.54 3.38", "Y -0.79 -0.55 -3.35", "F -1.01 -2.74 2.01", "Y 0.86 2.95 1.78", "F -1.01 -2.55 -2.28", "F 2.29 -2.70 -1.30", "F 1.06 0.78 -3.58", "Y -2.39 2.87 -0.96", "F -0.10 -3.92 -0.35", "F -2.99 -0.53 -2.54", "F 3.46 -0.56 1.84", "Y 0.89 2.88 -2.67", "F 2.13 1.59 3.10", "F 1.08 -1.86 -3.54", "F -3.69 -0.54 1.94", "Y -4.14 -0.53 -0.54", "F 3.39 -0.58 -2.55", "Y 0.88 -3.93 1.68", "F 3.09 2.92 1.10"]}, "warnings_in_any_run_including_those_set_aside": {"cutoff_below_recommended": "The cutoff of 420 eV is below the recommended 500 eV.", "barrier_in_doubt": "The path is highest at an end point, so it has no barrier, to the accuracy of force_tolerance.", "neb_electronic_states": "The barrier may be based on energies from two different electronic states.", "neb_end_point": "The first end point has a residual force of 0.435 eV/Å, so the barrier from this end point is underestimated.", "lost_moment": "An atom or the cell lost its initial magnetic moment."}, "run_times": ["a first look at one charge, with several r²SCAN relaxations side by side, in our DFT code (65 atoms): 139 s on 16 vCPUs (AMD EPYC).", "a stretch of the search, which is many r²SCAN relaxations and elastic bands, in our DFT code, 3 runs (65 to 257 atoms): 4,550 to 6,157 s each on 16 vCPUs (AMD EPYC).", "r²SCAN single point, in our DFT code, 2 runs (65 atoms): 13 to 15 s each on 16 vCPUs (AMD EPYC).", "r²SCAN single point, at the higher cutoff and on the finer mesh, in our DFT code, 8 runs (257 atoms): 70 to 112 s each on 16 vCPUs (AMD EPYC).", "relaxations in r²SCAN and then in HSE06, in our DFT code, 3 runs (65 atoms): 68 to 88 s each on 16 vCPUs (AMD EPYC).", "elastic bands in r²SCAN and then in HSE06, with their ends' relaxations, in our DFT code, 5 runs (65 atoms): 261 to 459 s each on 16 vCPUs (AMD EPYC).", "HSE06 single point, in our DFT code (65 atoms): 30 s on 16 vCPUs (AMD EPYC).", "r²SCAN single points that test a closed shell against spin-polarised states, in our DFT code (257 atoms): 319 s on 16 vCPUs (AMD EPYC).", "r²SCAN and HSE06 single points that test a closed shell against spin-polarised states, in our DFT code, 2 runs (65 atoms): 234 to 276 s each on 16 vCPUs (AMD EPYC)."]}